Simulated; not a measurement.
{"formula": "KFeO2", "space_group": "Pbca", "property": "effective masses", "method": {"name": "r²SCAN+U without spin–orbit coupling or phonons, as the bare bands' conductivity masses, averaged over each edge's carriers at 300 K", "program": "The DFT code and BoltzTraP2 26.3.1"}, "notes": ["A carrier's mass is the harmonic mean over directions.", "The distance to the next band is the least at one k-point, among the states within 0.1 eV of the edge.", "The moments are held in their order, which a real crystal may have lost at 300 K. Another order, even of nearly the same energy, can halve or double a heavy mass.", "Values are capped at 50 mₑ. A heavier mass is only rough, and the interpolation's noise can make it far too light.", "These masses can depend strongly on the U, and with the same U two codes differed by a quarter in one of our tests. Real carriers in such a crystal may hop as small polarons, which are left out.", "Coordinates of k are in the reciprocal axes of the conventional cell.", "The remaining notes are on the crystal's structure and ground state.", "In our tests on oxides, the gap in r²SCAN with a U missed measured ones by 0.5 eV on average, and was about as often too wide as too narrow.", "r²SCAN+U can choose the wrong magnetic order, or give one to a crystal that really has none."], "caution": "Some of these results are doubtful; see the notes after them.", "structure": {"cell": {"a": 5.59, "b": 11.221, "c": 15.939}, "sites": [["K", "8c", 0.2037, 0.2336, 0.1831], ["K", "8c", 0.2411, 0.0141, 0.5603], ["Fe", "8c", 0.22, 0.2357, 0.4349], ["Fe", "8c", 0.265, 0.5091, 0.8104], ["O", "8c", 0.0567, 0.5219, 0.2136], ["O", "8c", 0.0689, 0.6974, 0.0127], ["O", "8c", 0.1441, 0.5922, 0.3982], ["O", "8c", 0.1734, 0.167, 0.8415]], "relaxed_in": "r²SCAN+U (U = 2.5 eV on Fe)", "starting_structure": "a measured one from the Crystallography Open Database"}, "values": {"electron_mass_mₑ": "over 50", "electron_masses_by_direction_mₑ": {"along c": "over 50", "along a": "over 50", "along b": "over 50"}, "electron_density_of_states_mass_mₑ": 33, "effective_density_of_conduction_states_at_300_K_per_cm3": 4.7e+21, "conduction_bottom_at": "near k = (0.3, 0, 0)", "distance_to_the_next_conduction_band_of_its_spin_eV": 0.0, "hole_mass_mₑ": 17, "hole_masses_by_direction_mₑ": {"along c": 9.8, "along a": 17, "along b": "over 50"}, "hole_density_of_states_mass_mₑ": 15, "effective_density_of_valence_states_at_300_K_per_cm3": 1.5e+21, "valence_top_at": "zone-boundary point k = (0.5, 0, 0)", "distance_to_the_next_valence_band_of_its_spin_eV": 0.0}, "ground_state": {"method": "r²SCAN+U", "program": "dft", "energy_above_hull_meV_per_atom": 0, "magnetic_order": "antiferromagnetic"}, "notes_on_the_results": {"notes": ["The conduction band comes within 0.02 eV of its bottom at the zone-boundary point k = (0.5, 0, 0) too.", "Electrons, whose edge lies at a point near k = (0.3, 0, 0): 73 mₑ along c, 89 along a and 200 along b, with a harmonic mean of 100. Their band comes within 0.02 eV of that edge at the zone-boundary point k = (0.5, 0, 0), where the gap counts as direct. Their density-of-states mass, with all bands and valleys, is 32.9 mₑ. At the edge's own wavevector, the next band of its spin lies 0.02 eV higher. Among the states within 0.1 eV of the edge, that vertical distance falls to zero.", "Holes, whose edge lies at the zone-boundary point k = (0.5, 0, 0): 9.75 mₑ along c, 17.0 along a and 51 along b, with a harmonic mean of 16.6. Their density-of-states mass, with all bands and valleys, is 15.4 mₑ. At the edge's own wavevector, the next band of its spin lies 0.03 eV lower. Among the states within 0.1 eV of the edge, that vertical distance falls to zero."], "on_the_method": {"known_error": "We have no test on magnets or on bands as narrow as its electrons' and holes', whose masses depend strongly on the functional and the U, and whose real carriers often hop as small polarons."}}, "run_times": {"this_property": ["r²SCAN+U single point with band energies, 8 runs (64 atoms, 48 k-points, spin-polarised): from 1.9 min (bands at 2 k-points) to 22 min (bands at 160 k-points) on 16 vCPUs, summing to 88 min.", "BoltzTraP2, band interpolation and Boltzmann transport (64 atoms, 104 bands, 197 irreducible k-points): 11 s on 4 vCPUs (Intel Xeon).", "Together these used 23 vCPU-hours."]}}